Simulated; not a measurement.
{"step": "RhCl3* + AlI2* → AlClI2* + RhCl2*", "face": "RhAl(110)", "about": "Part of a network of reactions for the thermal atomic layer deposition of RhAl on itself. The slab was cut from the crystal at rev-vdW-DF2's lattice (a = 2.990 Å), and is 6.4 Å thick, with its lowest 50% of atoms held and Al and Rh outermost. In rev-vdW-DF2 it had the lowest surface energy of 8 endings of 5 low-index faces that aren't polar, each in its smallest cell, at chemical potentials midway between those of the film's equilibria with its two neighbouring solids. In rev-vdW-DF2's tests of this slab with Cl, CO and an adatom, a finer k-mesh than the energies' moved an energy of adsorption by up to 0.04 eV (2.3%), a wider cell (where the site was the same) by 0.009 eV (0.5%), and more held layers by 0.06 eV (3.7%), where the percentages are of those energies' mean size.", "method": "Plane-wave PAW DFT in our DFT code. rev-vdW-DF2 made the structures and vibrations, from starts that learned potentials proposed, and r²SCAN+rVV10, optB88-vdW and RPBE are single points on those structures. optB88-vdW is close kin to rev-vdW-DF2, so their agreement shows little, and RPBE has no dispersion, so it binds large fragments too weakly. A star marks what is adsorbed. Each fragment is alone in its cell on a clean face, where a film that grows is crowded and rough. Energies are electronic, with no zero-point energy unless they say so. The slab is Al32Rh32, with its lowest 32 atoms held, in a cell of 1.01 nm² by 25 Å, with a dipole correction. Its k-mesh is 2×2 shifted for structures and 3×3 for energies, which are extrapolated from a Gaussian smearing of 0.2 eV. Each energy had a search for lower electronic states. rev-vdW-DF2's also tested for a magnet, and the other methods have spin only where it found one. Wavenumbers are with the slab held still, so by the reduced mass the stretch of a bond to one of its atoms is too low, by up to about half where that atom is much the lighter. Reactants and products are each at their lowest found, and apart, from runs that aren't among those timed here. For a metal complex that any cycle doses, a whole silane, H2, O2, O3 and N2O, that is only among the forms in which it lands from the gas. Atoms count as bonded within 1.22 times the sum of their covalent radii plus 0.1 Å, and hollows of different stacking aren't told apart.", "search": "The learned potential PET-MAD began 36 scans and 80 guesses with the bonds half made, and refined the lowest, which it also tried at 24 other places. Another learned potential climbed from 32 copies of the lowest tops. DFT tried 1 of the lowest paths, and a lower one may exist. Moves between sites and conformers are taken to be faster than the step. One calculator jumped between all these structures, which is the likely cause of any warning on its trajectory's energy.", "known_errors": ["Against 15 barriers of small molecules on Ru, Rh, Ir and NiAl, derived from measurements (three are those of functionals that match molecular beams, one of them RPBE), the mean absolute error was 0.41 eV (46% of the mean size) in rev-vdW-DF2, 0.50 (55%) in r²SCAN+rVV10, 0.35 (39%) in optB88-vdW and 0.16 (18%) in RPBE. On average rev-vdW-DF2 put the 7 from the gas 0.56 eV (77%) too low, the 5 splittings on the surface 0.29 eV (31%) too low and the 3 recombinations 0.28 eV (22%) too high. In rev-vdW-DF2, 29 differences between them of over 0.2 eV (0.87 on average) were 58% off, and 86% had the right sign. So rev-vdW-DF2 missed our pass mark (0.2 eV and 25%, with differences under 50% off and 85% right in sign). RPBE met it. Trends between faces are barely tested. No measured case had a halogen, a precursor or a large ligand, or was on Mo or a silicide.", "In all 26 whole reactions that were checked against tabulated enthalpies (of metal halides, carbonyls and RuO₄), all four methods put the way from the gaseous precursor to the film too far uphill, by a mean 1.6 to 1.9 eV a molecule (47% to 57% of the mean size). Their spread doesn't show this error, and how it's shared among the steps is unknown.", "A random 162 steps were searched again on PET-MAD alone, about three times as hard and from another seed. In rev-vdW-DF2 its top was over 0.1 eV lower (about 14% of a typical barrier) in 24, and that much higher in 11. Only 10 of the lower ones were converged saddles that lead to the products, and those were at most 0.5 eV lower.", "As a test of the program alone, VASP made r²SCAN+rVV10 single points on the same structures for 1099 steps of smaller fragments without spin. Its barriers differed from our DFT code's by a mean 0.004 eV (0.6% of their mean size), and by at most 0.03."], "outcome": "The top is a saddle that was converged on DFT's forces, with a negative curvature along its mode. DFT relaxations from its two sides gave the structures before and after it. Those could stop at 0.05 eV/Å, so either may be a shelf and no true minimum.", "top_above_the_reactants_eV": {"rev-vdW-DF2": 0.31, "r²SCAN+rVV10": 0.47, "optB88-vdW": 0.25, "RPBE": 0.33, "range": "0.22 eV, 65% of their mean size (0.22 eV without RPBE)"}, "reaction_energy_eV": {"rev-vdW-DF2": -0.97, "r²SCAN+rVV10": -0.86, "optB88-vdW": -1.0, "RPBE": -0.96, "range": "0.14 eV, 15% of their mean size (0.14 eV without RPBE)", "signs": "agree"}, "rates": {"about": "By transition-state theory, at kT/h over the highest in free energy of the top and the two sides, with no tunnelling, diffusion or count of equivalent paths. Where two fragments meet, a constant is per site, and is to be multiplied by both coverages. The adsorbate's atoms vibrate harmonically on a rigid slab, with imaginary modes and those under 50 cm⁻¹ raised to that, which understates the entropy of what is loosely bound.", "°C": [200, 300, 400], "forward": {"rev-vdW-DF2_zero_point_change_to_the_top_eV": 0.0, "rev-vdW-DF2_prefactor_over_the_top_at_300_°C_per_s": "3.0e+12", "log10_rate_constant_per_s": {"rev-vdW-DF2": [9.1, 9.7, 10.1], "r²SCAN+rVV10": [7.5, 8.3, 9.0], "optB88-vdW": [9.8, 10.2, 10.6], "RPBE": [9.0, 9.6, 10.0], "range": [2.3, 1.9, 1.6], "range_without_RPBE": [2.3, 1.9, 1.6]}}, "backward": {"rev-vdW-DF2_zero_point_change_to_the_top_eV": -0.01, "rev-vdW-DF2_prefactor_over_the_top_at_300_°C_per_s": "4.2e+12", "log10_rate_constant_per_s": {"rev-vdW-DF2": [-1.0, 1.4, 3.1], "r²SCAN+rVV10": [-1.5, 1.0, 2.7], "optB88-vdW": [-0.6, 1.7, 3.3], "RPBE": [-1.0, 1.4, 3.0], "range": [0.9, 0.7, 0.6], "range_without_RPBE": [0.9, 0.7, 0.6]}}}, "in_rev-vdW-DF2": {"apart": {"RhCl3*": "Rh to 2 Al and 1 Rh; Cl to 1 Rh; Cl to 1 Al and 1 Rh (×2)", "AlI2*": "Al to 2 Al and 1 Rh; I to 1 Rh", "AlClI2*": "Al to 1 Al and 1 Rh; I to 1 Rh (×2)", "RhCl2*": "Rh to 2 Al and 2 Rh; Cl to 1 Rh (×2)"}, "along_the_path": {"before": {"eV_against_the_top_on_the_structures_mesh": -0.14, "parting_Rh1–Cl4_Å": 2.39, "forming_Cl4–Al5_Å": 3.84, "bonded": "Rh to 2 Al and 2 Rh; Cl to 1 Rh (×2); Al to 1 Rh; I to 1 Rh"}, "top": {"eV_against_the_top_on_the_structures_mesh": 0.0, "parting_Rh1–Cl4_Å": 2.77, "forming_Cl4–Al5_Å": 3.4, "bonded": "Rh to 2 Al and 2 Rh; Cl to 1 Rh; Cl to 1 Al and 1 Rh; Al to 1 Rh; I to 1 Rh"}, "after": {"eV_against_the_top_on_the_structures_mesh": -0.91, "parting_Rh1–Cl4_Å": 4.71, "forming_Cl4–Al5_Å": 2.28, "bonded": "Rh to 2 Al and 2 Rh; Cl to 1 Rh (×2); Cl to 1 Al; Al to 1 Al and 1 Rh; I to 1 Al and 1 Rh"}}, "at_the_top": {"bonds_to_the_slab_Å": {"Rh1–Al(s)": [2.46, 2.46], "Rh1–Rh(s)": [2.83, 2.95], "Cl3–Rh(s)": [2.41], "Cl4–Rh(s)": [2.44], "Cl4–Al(s)": [2.67], "Al5–Rh(s)": [2.35], "I7–Rh(s)": [2.82]}, "own_bonds_Å": {"Rh1–Cl2": 2.27, "Rh1–Cl3": 2.33, "Rh1–Cl4": 2.77, "Al5–I6": 2.48, "Al5–I7": 2.67}, "bader_charge_e": -0.96, "bader_charges_e": {"Rh1": -0.34, "Cl2": -0.41, "Cl3": -0.37, "Cl4": -0.55, "Al5": 1.81, "I6": -0.67, "I7": -0.45}, "work_function_eV": {"clean": 5.05, "with_it": 5.77}, "d_band_centre_of_the_bonded_atoms_when_clean_eV": -1.61, "largest_move_of_a_slab_atom_Å": 0.16, "wavenumbers_cm-1": "118i 14 23 28 30 46 51 55 88 93 106 115 120 143 150 224 233 257 274 332 422", "structure_Å": "Rh1 0.00 0.00 1.86; Cl2 0.33 0.02 4.10; Cl3 -1.94 1.21 2.30; Cl4 1.96 -1.94 2.06; Al5 5.01 -3.44 2.16; I6 5.87 -2.25 4.16; I7 3.68 -5.69 2.71; Al(s) 0.87 1.43 0.06; Al(s) -1.02 -1.23 -0.01; Rh(s) -1.78 1.30 -0.10; Rh(s) 1.61 -1.09 -0.19; Al(s) 2.52 -3.50 -0.04; Rh(s) 5.12 -3.49 -0.19; Rh(s) 3.39 -5.91 -0.08"}}, "doubts": ["Some of these results are doubtful; see the notes after them."], "notes_on_the_results": {"doubts": ["AlI2* has a pose 0.26 eV lower in rev-vdW-DF2 that counts as broken, though its Al–I distance is only 3.53 Å, so its energy depends on where a bond is taken to end.", "AlClI2* has a pose 0.53 eV lower in rev-vdW-DF2 that counts as broken, though its Al–I distance is only 3.42 Å, so its energy depends on where a bond is taken to end."]}, "run_times": ["a search for a fragment's poses with the learned potential PET-MAD (68 atoms): 1,139 s on 16 vCPUs (Intel Xeon).", "a search for a step's saddles with the learned potential PET-MAD (71 atoms): 2,949 s on 16 vCPUs (Intel Xeon).", "rev-vdW-DF2 search for a saddle and its ends in our DFT code, with the learned potential PET-MAD choosing the steps, 2 runs (71 atoms): 301 to 490 s each on 16 vCPUs (AMD EPYC).", "rev-vdW-DF2 relaxation of a slab in our DFT code (64 atoms): 21 s on 16 vCPUs (AMD EPYC).", "rev-vdW-DF2 single point on a slab in our DFT code, with a search for lower electronic states, 3 runs (64 to 71 atoms): 12 to 167 s each on 16 vCPUs (AMD EPYC).", "r²SCAN+rVV10 single point on a slab in our DFT code, with a search for lower electronic states, 2 runs (64 to 71 atoms): 72 to 92 s each on 16 vCPUs (AMD EPYC).", "optB88-vdW single point on a slab in our DFT code, with a search for lower electronic states, 2 runs (64 to 71 atoms): 21 to 35 s each on 16 vCPUs (AMD EPYC).", "RPBE single point on a slab in our DFT code, with a search for lower electronic states, 2 runs (64 to 71 atoms): 18 to 47 s each on 16 vCPUs (AMD EPYC, Intel Xeon).", "searches for saddles and their ends with a learned potential, and not DFT (71 atoms): 7 s on one shared H100.", "rev-vdW-DF2 force constants of an adsorbate by finite differences in our DFT code, 2 runs (71 atoms): 169 to 391 s each on 16 vCPUs (AMD EPYC)."]}